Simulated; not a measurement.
{"formula": "Co2B", "space_group": "I4/mcm", "property": "relaxed structure and ground state", "method": {"name": "r²SCAN+D3", "program": "dft", "in_general": "The crystal is relaxed with density functional theory in a plane-wave PAW code, using r²SCAN+D3, with spin. That is r²SCAN, a meta-GGA functional, with the D3(BJ) correction for dispersion forces. DFT starts from a learned potential's guess (PET-MAD or PET-OMat) where that lies near the starting structure, and from the starting structure too where the guess goes far. A few collinear magnetic orders are tried wherever a moment survives, and the relaxation keeps the starting symmetry unless such an order lowers it. All this is at 0 K, for perfectly ordered crystals, without zero-point energy, spin–orbit coupling or a Hubbard U. D3 adds an attraction between pairs of atoms, whose strength goes by their elements and their numbers of neighbours. It is used with Becke–Johnson damping and without its three-body term. D4 has one, but its pair terms differ too, since they depend on charges and have other fitted numbers. In the binding between layers, chains or molecules, that difference outweighed the triples in about half of 38 crystals that we compared. For some elements the pairs' strength can change abruptly with the number of neighbours, which put steps of up to 75 meV per atom in the energies of their measured crystals as we scaled the cells. Such steps turned up with Cr, Mn, Fe, Co, Ni, Ge, Mo, Tc, Ru, Pd, In, Sn, W, Re, Tl and Pb, though seldom with some of them.", "caveats": ["In our tests, without D3, r²SCAN made most magnetic metals' net moments too large, a few by over half. A weak moment can be several times too large, and even a large one may not be real.", "r²SCAN puts the magnetic metals Cr, Fe and Co too low in energy beside many of their compounds, so one that has been made can seem unstable, most of all where that element is among its competing phases. In our tests, the formation energies of CoSb, Co₂P, Zr₂Co, HfCo₂, FeGe, FeSi and Cr₃Si lay about 0.1 to 0.2 eV per atom above measured ones, but those of Pt's alloys with Cr or Fe (CrPt₃, FePt, FePt₃ and Fe₃Pt) lay about as far below."]}, "notes": ["r²SCAN puts the magnetic metals Cr, Fe and Co too low in energy beside many of their compounds, so one that has been made can seem unstable, most of all where that element is among its competing phases. In our tests, the formation energies of CoSb, Co₂P, Zr₂Co, HfCo₂, FeGe, FeSi and Cr₃Si lay about 0.1 to 0.2 eV per atom above measured ones, but those of Pt's alloys with Cr or Fe (CrPt₃, FePt, FePt₃ and Fe₃Pt) lay about as far below.", "In our tests, without D3, r²SCAN made most magnetic metals' net moments too large, a few by over half. A weak moment can be several times too large, and even a large one may not be real.", "The dispersion term of r²SCAN+D3 can change abruptly with an atom's number of neighbours. As we scaled measured crystals' cells, this put steps of up to 15 meV per atom in the energies of some with Co. We didn't check this crystal or its elements' references for such a step. One could make its cell and energy wrong."], "structure": {"cell": {"a": 4.903, "c": 4.239}, "sites": [["Co", "8h", 0.1686, 0.6686, 0], ["B", "4a", 0, 0, 0.25]], "relaxed_in": "r²SCAN+D3", "starting_structure": "a measured one from the Crystallography Open Database", "before_relaxation": {"space_group": "I4/mcm", "cell": {"a": 5.016, "c": 4.22}, "sites": [["Co", "8h", 0.1663, 0.6663, 0], ["B", "4a", 0, 0, 0.25]]}}, "values": {"volume_Å3_per_atom": 8.49, "density_g_per_cm3": 8.39, "formation_energy_eV_per_atom": -0.202, "band_gap_eV": 0.0, "magnetic_order": "ferromagnetic", "net_spin_moment_μB_per_formula_unit": 2.65, "largest_atomic_spin_moment_μB": 1.41}, "measured": ["Measured at an unlisted temperature: a = 5.016 Å and c = 4.220 Å (Anisotropy in single-crystal refractory compounds, Proceedings of an international symposium 1, 3, 1968; COD 1511063). The relaxed volume is 4.0% smaller. In the measured cell, the relaxed fractional coordinates put every atom within 0.02 Å of its measured place."], "notes_on_the_results": {"notes": ["Relaxed Co₂B: space group I4/mcm, 6 atoms in the primitive cell, 8.49 Å³ per atom, 8.39 g/cm³", "Neighbours: Co has 4 B at 2.11 Å and 11 Co at 2.34 to 2.69 Å. B has 8 Co at 2.11 Å and 2 B at 2.12 Å.", "Formation energy: −0.202 eV per atom, from ferromagnetic fcc Co (space group Fm-3m; r²SCAN+D3 puts this form 24 meV per atom lower than hcp Co) and α-rhombohedral B (space group R-3m).", "Magnetism: ferromagnetic, with a net moment of 2.65 μB per formula unit (μ₀M = 1.212 T). The moments within atomic spheres, whose radii are about 0.4 of each atom's shortest bond and so grow with it, are Co 1.41, B −0.07 μB.", "This is the lowest state found from ten collinear starts. On the structure relaxed from parallel spins, rougher runs with fewer k-points give the states these energies in meV per Co, by the share of Co–Co pairs that are opposed: parallel, 0; none at 2.34 Å, half at 2.40 Å, half at 2.58 Å and none at 2.69 Å, +69; none at 2.34 Å, half at 2.40 Å, none at 2.58 Å and half at 2.69 Å, +81; none at 2.34 Å, half at 2.40 Å, half at 2.58 Å and all at 2.69 Å (0.9 to 1.3 μB on Co), +98; all at 2.34 Å, none at 2.40 Å, half at 2.58 Å and half at 2.69 Å, +136. With each relaxed and with the full k-points, the best other state lies 47 meV per Co higher. The list leaves out further states, from +133 up.", "Band gap (r²SCAN+D3): none, so it is a metal. The density of states at the Fermi level, averaged over about 0.1 eV, is 0.42 per eV per atom. Its spin polarisation is 47%, in favour of the minority spin."]}, "run_times": {"this_calculation": ["r²SCAN+D3 single point, 12 runs: from 8 s (6 atoms, 192 k-points, spin-polarised) to 28 s (12 atoms, 360 k-points, spin-polarised, light settings) on 4 vCPUs (Intel Xeon), summing to 3.4 min.", "r²SCAN+D3 single point, 2 runs (spin-polarised): 7 s (24 atoms, 192 k-points, light settings) and 11 s (12 atoms, 864 k-points) on 16 vCPUs.", "r²SCAN+D3 relaxation (6 atoms, 9×9×9 k-mesh, spin-polarised, 7 steps): 20 s on 4 vCPUs (Intel Xeon).", "r²SCAN+D3 relaxation, 4 runs (spin-polarised): from 7 s (6 atoms, 12×12×12 k-mesh, 7 steps) to 18 s (24 atoms, 192 k-points, 7 steps) on 16 vCPUs (AMD EPYC), summing to 46 s.", "r²SCAN+D3 single point (6 atoms, 9×9×9 k-mesh, spin-polarised, light settings): 72 s on 4 vCPUs (Intel Xeon).", "r²SCAN+D3 single point with band energies (6 atoms, 12×12×12 k-mesh, bands at 349 k-points, spin-polarised): 7 s on 16 vCPUs (AMD EPYC).", "s-dftd3, D3 dispersion energies at several volumes (6 atoms): 1 s on 4 vCPUs (AMD EPYC).", "Together these used 39 vCPU-minutes."]}}